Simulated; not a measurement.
{"formula": "Cu2NiSn3S8", "space_group": "R-3m", "property": "band gap", "method": {"name": "HSE06, without phonons or spin–orbit coupling, but for the values that name the coupling", "program": "dft", "known_error": "In our tests on 44 magnetic insulators of 3d metals, HSE06 missed the measured gap, mostly an edge of absorption, by 0.7 eV on average, and was usually too wide."}, "notes": ["Whether the gap is direct is judged in the zone of the magnetic cell, which is twice as large as the crystal's primitive cell and folds its bands.", "HSE06 can open a false gap in a magnetic chalcogenide, pnictide or intermetallic compound of V, Cr, Fe, Co or Ni that is really a metal, or make a real gap far too wide: in one of our tests three times the measured one.", "That is with the moments along c, and is only an estimate, since a magnet's band edges may be other states in the two methods.", "The remaining notes are on the crystal's structure and ground state.", "r²SCAN can choose the wrong magnetic order, or give one to a crystal that really has none."], "structure": {"cell": {"a": 7.336, "c": 17.683}, "sites": [["Cu", "6c", 0, 0, 0.3849], ["Ni", "3a", 0, 0, 0], ["Sn", "9d", 0.5, 0, 0.5], ["S", "6c", 0, 0, 0.2516], ["S", "18h", 0.1569, 0.8431, 0.0811]], "relaxed_in": "r²SCAN", "starting_structure": "a calculated one from the Materials Project"}, "values": {"band_gap_eV": 1.34, "gap_type": "indirect", "least_direct_gap_eV": 1.42, "band_gap_with_spin_orbit_eV": 1.34}, "ground_state": {"method": "r²SCAN", "program": "dft", "energy_above_hull_meV_per_atom": 0, "band_gap_eV": 0.64, "band_gap_with_spin_orbit_eV": 0.64, "magnetic_order": "antiferromagnetic"}, "notes_on_the_results": {"notes": ["Spin–orbit coupling doesn't change the gap in r²SCAN on this structure, and so is taken not to change HSE06's."]}, "run_times": {"this_property": ["HSE06 single point with band energies (28 atoms, 18 k-points, bands at 6 k-points, spin-polarised): 47 s on 32 vCPUs (AMD EPYC)."]}}